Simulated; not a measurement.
{"series": "The ions of MoCpₙCl, in the gas", "what_changes": "the number of Cp ligands, n", "about": "These values are gathered from the members' own records, and the series may have further members that aren't given here. A pair of members is compared in the methods that have both. The methods disagree on it if two put it in opposite orders, each by more than any stated margin, and it's otherwise too close to tell if one is within that margin. Signs are counted likewise. A percentage is null where the mean size is within the margin. Agreement between methods doesn't show that they're right.", "quantities": [{"quantity": "the vertical ionisation energy, in eV", "methods_and_checks": ["Single points in PySCF, in a triple-zeta basis with diffuse functions (quadruple zeta for CCSD(T)), on ωB97X-D3(BJ) structures, with a shared spin–orbit shift and, unless the value is vertical, zero-point energy. A member may never have been made. The check that follows covers only the members that are marked as within it. On 24 measured vertical ionisation energies of transition metals' compounds (d⁰ and d¹⁰ halides and oxides, metallocenes and two carbonyls), ωB97M-V is off by a mean of 0.22 eV (2.3%), which passes the limit of 5% that was set beforehand, as do its trends."], "members": [{"member": "MoCl", "ωB97M-V": 8.03, "PBE0-D3(BJ)": 8.19, "r²SCAN-D4": 8.35, "B2GP-PLYP-D3(BJ)": 8.07, "CCSD(T)": 8.17}, {"member": "MoCpCl", "ωB97M-V": 6.81, "PBE0-D3(BJ)": 6.67, "r²SCAN-D4": 6.65, "B2GP-PLYP-D3(BJ)": 6.78, "CCSD(T)": 6.81}, {"member": "MoCp2Cl", "note": "In ωB97M-V, MoCp2Cl⁺ at the neutral's structure is a mixture of spins (⟨S²⟩ is 0.29, against 0.00 for a pure singlet), and no energy is corrected for that.", "ωB97M-V": 6.38, "PBE0-D3(BJ)": 6.3, "r²SCAN-D4": 6.23, "B2GP-PLYP-D3(BJ)": 6.31}], "agreement": {"margin": 0.05, "all methods": {"on_each_member's_sign": {"agree": 3, "disagree": 0}, "on_each_pair's_order": {"agree": 3, "disagree": 0}}, "PBE0-D3(BJ) against ωB97M-V": {"on_each_member's_sign": {"agree": 3, "disagree": 0}, "on_each_pair's_order": {"agree": 3, "disagree": 0}, "mean_difference": -0.02, "mean_absolute_difference_as_percent_of_the_mean_size": 1.8, "mean_absolute_difference_in_changes_between_members_as_percent_of_their_mean_size": 18.2}, "r²SCAN-D4 against ωB97M-V": {"on_each_member's_sign": {"agree": 3, "disagree": 0}, "on_each_pair's_order": {"agree": 3, "disagree": 0}, "mean_difference": 0.00333, "mean_absolute_difference_as_percent_of_the_mean_size": 3.0, "mean_absolute_difference_in_changes_between_members_as_percent_of_their_mean_size": 29.1}, "B2GP-PLYP-D3(BJ) against ωB97M-V": {"on_each_member's_sign": {"agree": 3, "disagree": 0}, "on_each_pair's_order": {"agree": 3, "disagree": 0}, "mean_difference": -0.02, "mean_absolute_difference_as_percent_of_the_mean_size": 0.7, "mean_absolute_difference_in_changes_between_members_as_percent_of_their_mean_size": 6.7}, "CCSD(T) against ωB97M-V": {"on_each_member's_sign": {"agree": 2, "disagree": 0}, "on_each_pair's_order": {"agree": 1, "disagree": 0}, "mean_difference": 0.07, "mean_absolute_difference_as_percent_of_the_mean_size": 0.9, "mean_absolute_difference_in_changes_between_members_as_percent_of_their_mean_size": 11.5}}}, {"quantity": "the adiabatic ionisation energy, in eV", "methods_and_checks": ["Single points in PySCF, in a triple-zeta basis with diffuse functions (quadruple zeta for CCSD(T)), on ωB97X-D3(BJ) structures, with a shared spin–orbit shift and, unless the value is vertical, zero-point energy. A member may never have been made. Each ion has the lowest form that any start reached. Other isomers weren't searched for, and may lie lower. The check that follows covers only the members that are marked as within it. On 23 measured adiabatic ionisation energies of transition metals' compounds (small oxides, carbonyls, Cp compounds and three monofluorides), ωB97M-V is off by a mean of 0.22 eV (2.9%), which passes the limit of 5% that was set beforehand, as do its trends."], "members": [{"member": "MoCl", "ωB97M-V": 7.99, "PBE0-D3(BJ)": 8.14, "r²SCAN-D4": 8.31, "B2GP-PLYP-D3(BJ)": 8.03, "CCSD(T)": 8.14}, {"member": "MoCpCl", "ωB97M-V": 6.64, "PBE0-D3(BJ)": 6.5, "r²SCAN-D4": 6.48, "B2GP-PLYP-D3(BJ)": 6.59, "CCSD(T)": 6.62}, {"member": "MoCp2Cl", "note": "The methods disagree on the spin of MoCp2Cl⁺: the triplet is lower in PBE0-D3(BJ) and r²SCAN-D4, by up to 0.03 eV. The relaxed MoCp2Cl⁺ is taken as the singlet in every method.", "ωB97M-V": 6.29, "PBE0-D3(BJ)": 6.24, "r²SCAN-D4": 6.22, "B2GP-PLYP-D3(BJ)": 6.07}], "agreement": {"margin": 0.05, "all methods": {"on_each_member's_sign": {"agree": 3, "disagree": 0}, "on_each_pair's_order": {"agree": 3, "disagree": 0}}, "PBE0-D3(BJ) against ωB97M-V": {"on_each_member's_sign": {"agree": 3, "disagree": 0}, "on_each_pair's_order": {"agree": 3, "disagree": 0}, "mean_difference": -0.0133, "mean_absolute_difference_as_percent_of_the_mean_size": 1.6, "mean_absolute_difference_in_changes_between_members_as_percent_of_their_mean_size": 17.1}, "r²SCAN-D4 against ωB97M-V": {"on_each_member's_sign": {"agree": 3, "disagree": 0}, "on_each_pair's_order": {"agree": 3, "disagree": 0}, "mean_difference": 0.03, "mean_absolute_difference_as_percent_of_the_mean_size": 2.6, "mean_absolute_difference_in_changes_between_members_as_percent_of_their_mean_size": 28.2}, "B2GP-PLYP-D3(BJ) against ωB97M-V": {"on_each_member's_sign": {"agree": 3, "disagree": 0}, "on_each_pair's_order": {"agree": 3, "disagree": 0}, "mean_difference": -0.0767, "mean_absolute_difference_as_percent_of_the_mean_size": 1.5, "mean_absolute_difference_in_changes_between_members_as_percent_of_their_mean_size": 15.3}, "CCSD(T) against ωB97M-V": {"on_each_member's_sign": {"agree": 2, "disagree": 0}, "on_each_pair's_order": {"agree": 1, "disagree": 0}, "mean_difference": 0.065, "mean_absolute_difference_as_percent_of_the_mean_size": 1.2, "mean_absolute_difference_in_changes_between_members_as_percent_of_their_mean_size": 12.6}}}, {"quantity": "the adiabatic electron affinity, in eV", "methods_and_checks": ["Single points in PySCF, in a triple-zeta basis with diffuse functions (quadruple zeta for CCSD(T)), on ωB97X-D3(BJ) structures, with a shared spin–orbit shift and, unless the value is vertical, zero-point energy. A member may never have been made. Each ion has the lowest form that any start reached. Other isomers weren't searched for, and may lie lower. The check that follows covers only the members that are marked as within it. On 36 measured adiabatic electron affinities of transition metals' compounds (mostly oxides and carbonyls, with only two halides), ωB97M-V is off by a mean of 0.20 eV (9.8%), which passes the limit of 12% that was set beforehand, as do its trends."], "members": [{"member": "MoCl", "note": "The quintet of MoCl⁻ lies too close to its septet to be sure of its spin.", "ωB97M-V": 1.12, "PBE0-D3(BJ)": 1.14, "r²SCAN-D4": 1.17, "B2GP-PLYP-D3(BJ)": 1.08, "CCSD(T)": 1.23}, {"member": "MoCpCl", "ωB97M-V": 0.92, "PBE0-D3(BJ)": 0.74, "r²SCAN-D4": 0.75, "B2GP-PLYP-D3(BJ)": 0.99, "CCSD(T)": 1.02}, {"member": "MoCp2Cl", "ωB97M-V": 1.04, "PBE0-D3(BJ)": 1.03, "r²SCAN-D4": 1.04, "B2GP-PLYP-D3(BJ)": 1.2}], "agreement": {"margin": 0.05, "all methods": {"on_each_member's_sign": {"agree": 3, "disagree": 0}, "on_each_pair's_order": {"agree": 2, "disagree": 1}}, "PBE0-D3(BJ) against ωB97M-V": {"on_each_member's_sign": {"agree": 3, "disagree": 0}, "on_each_pair's_order": {"agree": 3, "disagree": 0}, "mean_difference": -0.0567, "mean_absolute_difference_as_percent_of_the_mean_size": 6.8, "mean_absolute_difference_in_changes_between_members_as_percent_of_their_mean_size": 100.0}, "r²SCAN-D4 against ωB97M-V": {"on_each_member's_sign": {"agree": 3, "disagree": 0}, "on_each_pair's_order": {"agree": 3, "disagree": 0}, "mean_difference": -0.04, "mean_absolute_difference_as_percent_of_the_mean_size": 7.1, "mean_absolute_difference_in_changes_between_members_as_percent_of_their_mean_size": 110.0}, "B2GP-PLYP-D3(BJ) against ωB97M-V": {"on_each_member's_sign": {"agree": 3, "disagree": 0}, "on_each_pair's_order": {"agree": 2, "disagree": 1}, "mean_difference": 0.0633, "mean_absolute_difference_as_percent_of_the_mean_size": 8.8, "mean_absolute_difference_in_changes_between_members_as_percent_of_their_mean_size": 100.0}, "CCSD(T) against ωB97M-V": {"on_each_member's_sign": {"agree": 2, "disagree": 0}, "on_each_pair's_order": {"agree": 1, "disagree": 0}, "mean_difference": 0.105, "mean_absolute_difference_as_percent_of_the_mean_size": 10.3, "mean_absolute_difference_in_changes_between_members_as_percent_of_their_mean_size": 5.0}}}, {"quantity": "the peak of the total cross section for ionisation by electrons, in Å²", "methods_and_checks": ["The binary-encounter-Bethe (BEB) model, on PySCF's Hartree–Fock orbitals with its threshold moved to DFT's ionisation energy, or on G₀W₀'s levels from ωB97X-D3(BJ). Both have core potentials beyond Ne. On 1 measured peak cross section of a transition metal's compound, BEB on Hartree–Fock's levels is off by 0.30 Å² (2.0%), but that is too few to judge."], "members": [{"member": "MoCl", "BEB on Hartree–Fock's levels": 9.2, "BEB on G₀W₀'s levels": 10.6}, {"member": "MoCpCl", "BEB on Hartree–Fock's levels": 18.9, "BEB on G₀W₀'s levels": 22.0}, {"member": "MoCp2Cl", "BEB on Hartree–Fock's levels": 29.8, "BEB on G₀W₀'s levels": 35.0}], "agreement": {"BEB on G₀W₀'s levels against BEB on Hartree–Fock's levels": {"on_each_member's_sign": {"agree": 3, "disagree": 0}, "on_each_pair's_order": {"agree": 3, "disagree": 0}, "mean_difference": 3.23, "mean_absolute_difference_as_percent_of_the_mean_size": 16.8, "mean_absolute_difference_in_changes_between_members_as_percent_of_their_mean_size": 18.4}}}, {"quantity": "the mean static electronic polarisability, in Å³", "methods_and_checks": ["ωB97M-V without its VV10 term, in PySCF, with all electrons in x2c-TZVPPall and diffuse functions. The polarisability is the electronic part alone, from the dipole in small static fields. The check that follows covers only the members that are marked as within it. On 16 measured polarisabilities (of hydrides, halides, three metallocenes and OsO4), ωB97M-V is off by a mean of 0.31 Å³ (3.6%), which passes the limit of 6% that was set beforehand, as do its trends."], "members": [{"member": "MoCl", "ωB97M-V": 10.2}, {"member": "MoCpCl", "ωB97M-V": 15.3}, {"member": "MoCp2Cl", "ωB97M-V": 22.4}]}]}